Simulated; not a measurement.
{"formula": "Fr2RbVF6", "space_group": "R-3m", "property": "orbital make-up of the electronic states", "method": {"name": "r²SCAN+U (U = 1 eV on V), with Löwdin's projections of the states", "program": "our DFT code", "known_error": "In our tests on eleven compounds of Cr to Ni, VASP's U, which acts on other orbitals than our DFT code's, gave the d states 1 to 9 points more of the valence edge, in one made the lowest empty state another band's, and moved the d states' centre up by up to 0.4 eV and the anion's p down by up to 0.6 in the five where those were compared, while another choice of orbitals often changes a share by 10 to 60% of itself."}, "notes": ["Our DFT code projects the states on free atoms' orbitals, made orthogonal by Löwdin's method, and our own script averages over energy, so counts and shares are approximate.", "A shell's centre is the mean energy of the middle 80% of its filled states, over all its element's atoms, and its marks are the means around their 10% and 90% points. Its count includes its share of the bonds, so a formally empty shell has one too.", "What a shell has below the lowest energy that is counted, as in the 2s bands of N, O and F, is left out, so its count can be short.", "Energies are from the valence-band top, and states are counted down to −12 eV, or −17 for Rb 4p. A shell may have gaps between its marks, so its centre is a mean and needn't be a level. Weight in a distant band can pull a mark far out, and the centre too.", "The U lowers the filled states of the shell that it acts on and raises the empty ones, so these figures depend on its size.", "The shares of the highest filled and the lowest empty state are means over any states that are degenerate with them. Those within 0.3 eV can differ, since a flatter band nearby can outweigh that state.", "The rest of the states lies in shells that aren't named, such as most elements' outer s, or in no orbital, as between the atoms. Most metals' empty p shells aren't projected on, so their neighbours' counts and shares take in part of that weight.", "These states are calculated without spin–orbit coupling, which would split Rb 4p.", "The remaining notes are on the crystal's structure and ground state.", "Nearly all the compounds of Fr from which the hull is built are copies of like elements' compounds, so a missing competing phase is likelier than usual.", "In our tests on five chlorides and bromides, the gap in r²SCAN with a U was up to 1.5 eV too narrow. We have tested no fluoride, whose gap may be several eV too narrow.", "r²SCAN+U can choose the wrong magnetic order, or give one to a crystal that really has none.", "With a U, an order of the d orbitals can distort a crystal far more than it really does."], "caution": "The crystal's structure or ground state is in some doubt; see the notes after the results.", "values": {"filled_shells": {"Rb 4p": {"electrons_per_atom": 6.0, "centre_eV": -10.36, "lower_mark_eV": -10.4, "upper_mark_eV": -9.6}, "V 3d": {"electrons_per_atom": 2.9, "centre_eV": -2.29, "lower_mark_eV": -5.5, "upper_mark_eV": 0.0}, "F 2p": {"electrons_per_atom": 5.7, "centre_eV": -4.42, "lower_mark_eV": -5.7, "upper_mark_eV": -3.6}}, "shares_within_0.3_eV_of_the_valence_band_top_percent": {"V 3d": 80, "F 2p": 18, "the rest": 2}, "shares_within_0.3_eV_of_the_conduction_band_bottom_percent": {"V 3d": 88, "F 2p": 10, "the rest": 2}, "shares_of_the_highest_filled_state_percent": {"V 3d": 80, "F 2p": 19, "the rest": 1}, "shares_of_the_lowest_empty_state_percent": {"V 3d": 87, "F 2p": 11, "the rest": 2}, "other_spins_edge_below_the_valence_band_top_eV": 3.54, "other_spins_edge_above_the_conduction_band_bottom_eV": 1.22, "top_and_bottom_have_opposite_spins": false}, "structure": {"cell": {"a": 6.57, "c": 16.194}, "sites": [["Fr", "6c", 0, 0, 0.2492], ["Rb", "3a", 0, 0, 0], ["V", "3b", 0, 0, 0.5], ["F", "18h", 0.14, 0.86, 0.5697]], "relaxed_in": "r²SCAN+U (U = 1 eV on V)", "starting_structure": "a guess, made by putting other elements into another crystal's structure, with its cell estimated from like compounds, by learned potentials and a fit to DFT's volumes"}, "ground_state": {"method": "r²SCAN+U", "program": "our DFT code", "energy_above_hull_meV_per_atom": 0, "magnetic_order": "ferromagnetic", "kind_of_order_is_decided_in_this_method": false}, "notes_on_the_results": {"notes": ["The highest energy at which Rb 4p holds most of the states is −10.33 eV, and the next band begins 2.70 eV above that.", "The remaining notes are on the crystal's structure and ground state.", "The crystal's structure is within 0.1 Å of space group Fm-3m.", "The crystal's relaxation began in space group R-3 with 10 atoms in the primitive cell, and ended within 0.03 Å of the higher symmetry of space group R-3m.", "The magnetic order is undecided, since the lowest states are too close to rank with confidence.", "The electrons with a U may settle in several states, and this is the lowest that a search found in this cell."]}, "run_times": {"this_property": ["Our DFT code, r²SCAN+U single point with density of states (10 atoms, 5×5×5 k-mesh, 11×11×11 k-mesh for the density of states, spin-polarised): 2.9 min on 16 vCPUs (Intel Xeon)."]}}